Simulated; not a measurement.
{"formula": "Na2Mo2O7", "space_group": "P-1", "property": "refractive index and optical absorption", "method": {"name": "r²SCAN by independent particles, moved to HSE06's gap, without excitons, local fields, phonons or spin–orbit coupling", "program": "dft", "known_error": "In our tests on 54 crystals with direct gaps over 1.2 eV, it missed the refractive index measured below the gap by 3% on average, while Abbe numbers were about a quarter too high, and absorption near the edge was often only half the measured."}, "notes": ["The onsets share the error of HSE06's gap. In our tests on 35 oxides of early transition metals to which it gave over 4 eV, HSE06's gap was always wider than the measured one, mostly an edge of absorption, by 1.0 eV on average.", "Coordinates of k are in the reciprocal axes of the conventional cell.", "The remaining notes are on the crystal's structure and ground state.", "In a wide-gap oxide of Ti, V, Nb, Ta, Mo or W, the gap in r²SCAN is typically 0 to 15% below the measured edge of absorption, by our tests."], "caution": "The crystal's structure or ground state is in some doubt; see the notes after the results.", "values": {"refractive_index_at_long_wavelengths": 1.8, "electronic_permittivity": 3.24, "refractive_index_at_589_nm": 1.84, "refractive_index_at_589_nm_by_polarisation": {"at 28° from c": 1.77, "nearly perpendicular to the ac plane": 1.86, "at 18° from a": 1.88}, "birefringence_at_long_wavelengths": 0.1, "birefringence_at_589_nm": 0.107, "abbe_number": 28, "onset_of_direct_absorption_at_1_per_μm_eV": 5.34, "onset_above_band_gap_eV": 0.08, "onset_of_direct_absorption_at_10_per_μm_eV": 5.43, "direct_absorption_at_589_nm_per_μm": 0, "efficiency_of_an_ideal_solar_cell_0.5_μm_thick_by_direct_absorption_percent": 0.0}, "structure": {"cell": {"a": 7.16, "b": 7.209, "c": 8.175, "alpha": 64.22, "beta": 81.17, "gamma": 78.42}, "sites": [["Na", "2i", 0.1153, 0.2164, 0.3599], ["Na", "2i", 0.3184, 0.4242, 0.6533], ["Mo", "2i", 0.1563, 0.7635, 0.2255], ["Mo", "2i", 0.3535, 0.8807, 0.7635], ["O", "2i", -0.006, 0.4176, 0.7314], ["O", "2i", 0.0476, 0.9322, 0.3247], ["O", "2i", 0.2559, 0.7179, 0.7053], ["O", "2i", 0.2178, 0.9076, -0.0251], ["O", "2i", 0.3621, 0.6258, 0.3335], ["O", "2i", 0.3471, 0.1297, 0.5873], ["O", "2i", 0.4129, 0.2222, 0.1828]], "relaxed_in": "r²SCAN", "starting_structure": "a guess, made by putting other elements into another crystal's structure, and relaxing or resizing it with learned potentials"}, "ground_state": {"method": "r²SCAN", "program": "dft", "energy_above_hull_meV_per_atom": 45, "magnetic_order": "none"}, "notes_on_the_results": {"notes": ["Every transition is moved up by 1.09 eV, which makes the least direct gap 5.34 eV, as in HSE06. The band gap in HSE06 is 5.26 eV, and without phonons nothing is absorbed between the two.", "The transition across r²SCAN's least direct gap, at a point near k = (−0.37, 0.06, 0.33), is weak: its Kane energy 2|p|²/m is 0.08 eV, as a mean over polarisations. The first transition at that point whose mean Kane energy is 1 eV or more lies 0.80 eV higher. But absorption is strong just above that gap, so the transition across the least direct gap doesn't describe the edge.", "The polarisations' onsets lie close together: their spread, from where one reaches 1 per μm to where all do, is 0.05 eV.", "Up to 12 eV, the mean ε₂, smoothed by 0.1 eV, has peaks of 5.3 at 6.7 eV, 4.4 at 9.3 eV, 3.3 at 10.8 eV and 3.2 at 11.7 eV.", "The remaining notes are on the crystal's structure and ground state.", "The crystal's relaxation moved far from the starting structure.", "The crystal lies 45 meV per atom above another structure of this formula, one from the Materials Project in space group Cmce."]}, "run_times": {"this_property": ["HSE06 single point with band energies (22 atoms, 18 k-points, bands at 8 k-points): 42 s on 16 vCPUs (Intel Xeon).", "r²SCAN single point with independent-particle optics (22 atoms, 48 k-points, 183 bands, k·p interpolation between the k-points): 33 s on 16 vCPUs (Intel Xeon).", "r²SCAN single point with independent-particle optics (22 atoms, 48 k-points, 1 k-point for the optics, 62 empty bands): 20 s on 16 vCPUs (Intel Xeon).", "Together these used 25 vCPU-minutes."]}}